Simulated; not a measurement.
{"series": "The resistance of grain boundaries in IrAl (CsCl type): the misorientation of the (113) twin, on other planes through [1-10]", "what_changes": "the plane's inclination to (113). A member keeps its usual name, which may be another description of the same boundary.", "about": "These values are gathered from the members' own records, and the series may have further members that aren't given here. A pair of members is compared in the methods that have both. The methods disagree on it if two put it in opposite orders, each by more than any stated margin, and it's otherwise too close to tell if one is within that margin. Signs are counted likewise. A percentage is null where the mean size is within the margin. Agreement between methods doesn't show that they're right.", "quantities": [{"quantity": "the specific resistance at 300 K, in fΩ m²", "methods_and_checks": ["Landauer transmission from plane-wave DFT, in r²SCAN, PBEsol, LAK (the meta-GGA of Lebeda, Aschebrock and Kümmel) and PBEsol+SOC (with spin–orbit coupling), across one flat, ordered boundary that r²SCAN relaxed from potentials' proposals. The resistance leaves out the perfect crystals' ballistic one. We found no usable measurement of the resistance of a boundary or fault in such a compound. On elemental metals' clean boundaries this method missed its lab check, as in earlier studies, since real polycrystals resisted up to several times as much."], "members": [{"member": "Σ11 (113)[1-10] symmetric tilt boundary, at 0.0°", "note": "In the transmission's longer slab r²SCAN leaves a force of 0.22 eV/Å on a relaxed atom.", "r²SCAN": 9.09, "PBEsol": 7.77, "LAK": 11.3, "PBEsol+SOC": 7.36}, {"member": "Σ11 (441)/(-2-25)[1-10] asymmetric tilt boundary, at 54.7°", "note": "In r²SCAN, PBEsol, LAK and PBEsol+SOC: a crystal's potential in the slab strays from its bulk's by over 0.15 eV somewhere, so the slab may be too short. In the transmission's longer slab r²SCAN leaves a force of 0.27 eV/Å on a relaxed atom.", "r²SCAN": 11.9, "PBEsol": 10.8, "LAK": 14.7, "PBEsol+SOC": 11.3}, {"member": "Σ11 (332)[1-10] symmetric tilt boundary, at 90.0°", "note": "In r²SCAN, PBEsol, LAK and PBEsol+SOC: a crystal's potential in the slab strays from its bulk's by over 0.15 eV somewhere, so the slab may be too short. In the transmission's longer slab r²SCAN leaves a force of 0.19 eV/Å on a relaxed atom.", "r²SCAN": 13.0, "PBEsol": 11.5, "LAK": 16.4, "PBEsol+SOC": 12.1}], "agreement": {"margin": 0.02, "all methods": {"on_each_member's_sign": {"agree": 3, "disagree": 0}, "on_each_pair's_order": {"agree": 3, "disagree": 0}}, "PBEsol against r²SCAN": {"on_each_member's_sign": {"agree": 3, "disagree": 0}, "on_each_pair's_order": {"agree": 3, "disagree": 0}, "mean_difference": -1.31, "mean_absolute_difference_as_percent_of_the_mean_size": 11.5, "mean_absolute_difference_in_changes_between_members_as_percent_of_their_mean_size": 10.2}, "LAK against r²SCAN": {"on_each_member's_sign": {"agree": 3, "disagree": 0}, "on_each_pair's_order": {"agree": 3, "disagree": 0}, "mean_difference": 2.8, "mean_absolute_difference_as_percent_of_the_mean_size": 24.7, "mean_absolute_difference_in_changes_between_members_as_percent_of_their_mean_size": 30.4}, "PBEsol+SOC against r²SCAN": {"on_each_member's_sign": {"agree": 3, "disagree": 0}, "on_each_pair's_order": {"agree": 3, "disagree": 0}, "mean_difference": -1.08, "mean_absolute_difference_as_percent_of_the_mean_size": 9.5, "mean_absolute_difference_in_changes_between_members_as_percent_of_their_mean_size": 28.9}}}]}